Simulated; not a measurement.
{"formula": "NdScO3", "space_group": "Pnma", "property": "relaxed structure and ground state", "method": {"name": "r²SCAN0", "program": "our DFT code", "in_general": "The crystal is relaxed with density functional theory in our DFT code, a plane-wave PAW code, using r²SCAN0, a hybrid of r²SCAN with a quarter of exact exchange, with spin. DFT starts from a learned potential's guess (PET-MAD or PET-OMat) where that lies near the starting structure, and from the starting structure too where the guess goes far. A few collinear magnetic orders are tried wherever a moment survives, and the relaxation keeps the starting symmetry unless such an order lowers it. All this is at 0 K, for perfectly ordered crystals, without zero-point energy, spin–orbit coupling, a Hubbard U or long-range dispersion forces. Here r²SCAN relaxes each crystal first and searches its magnetic orders. r²SCAN0 then relaxes it again on a coarser k-mesh, and its energy is corrected to the usual mesh by the change that r²SCAN shows between the two. In HSE06, where we tested it, that leaves an error of about 2 meV per atom in an insulator, and up to 20 in a metal. Where both functionals give a crystal no moments and a gap of over 0.15 eV, and r²SCAN shows that the coarser mesh displaces its structure, that is corrected in the same way.", "caveats": ["Holding 4f in the core can leave false steps in formation energy against La and Lu, which keep it in the valence. We haven't measured them in r²SCAN0. A frozen 4f shell overstates the lanthanides' contraction. In our r²SCAN tests against measured cells, insulators' volumes were typically 2% too large with Pr or Nd and 1 to 2% too small with Dy to Tm, against 0.5% too large with Y, La or Lu.", "Our PAW files hold the 4f electrons of Nd in the core, as those of a trivalent ion, so its 4f moments and levels are left out unless a method treats that shell by name."]}, "notes": ["Nd is calculated as trivalent, with its 4f electrons held in the core, so their moment and levels are left out. Its PAW file is pslibrary's, regenerated by Quantum ESPRESSO 7.5's atomic code with an added f projector that was set by agreement with VASP.", "Holding 4f in the core can leave false steps in formation energy against La and Lu, which keep it in the valence. We haven't measured them in r²SCAN0. A frozen 4f shell overstates the lanthanides' contraction. In our r²SCAN tests against measured cells, insulators' volumes were typically 2% too large with Pr or Nd and 1 to 2% too small with Dy to Tm, against 0.5% too large with Y, La or Lu."], "values": {"volume_Å3_per_atom": 12.81, "density_g_per_cm3": 6.15, "formation_energy_eV_per_atom": -3.88, "band_gap_eV": 7.33, "least_direct_gap_eV": 7.33, "magnetic_order_without_4f_moments": "none"}, "structure": {"cell": {"a": 5.774, "b": 7.984, "c": 5.559}, "sites": [["Nd", "4c", 0.0558, 0.25, 0.4847], ["Sc", "4a", 0, 0, 0], ["O", "4c", 0.4602, 0.25, 0.6073], ["O", "8d", 0.2004, 0.5568, 0.6992]], "relaxed_in": "r²SCAN0", "starting_structure": "a measured one from the Crystallography Open Database", "before_relaxation": {"space_group": "Pnma", "cell": {"a": 5.777, "b": 8.007, "c": 5.581}, "sites": [["Nd", "4c", 0.0526, 0.25, 0.4872], ["Sc", "4a", 0, 0, 0], ["O", "4c", 0.4573, 0.25, 0.6056], ["O", "8d", 0.1961, 0.5573, 0.6983]]}}, "measured": ["Measured at an unlisted temperature: a = 5.777 Å, b = 8.007 Å and c = 5.581 Å (Liferovich and Mitchell, Journal of Solid State Chemistry 177, 2188, 2004; COD 1532827). The relaxed volume is 0.7% smaller. In the measured cell, the relaxed fractional coordinates put every atom within 0.03 Å of its measured place."], "notes_on_the_results": {"notes": ["Relaxed NdScO₃: space group Pnma, 20 atoms in the primitive cell, 12.81 Å³ per atom, 6.15 g/cm³", "Neighbours: Nd has 8 O at 2.33 to 2.85 Å [1 more O at 3.34 Å]. Sc has 6 O (2 at 2.08 and 4 at 2.10 Å) [ScO₆ octahedron]. O1 has 2 Sc at 2.10 Å (144° apart) and 2 Nd at 2.33 and 2.43 Å. O2 has 2 Sc at 2.08 and 2.10 Å (146° apart) and 3 Nd (1 at 2.37, 1 at 2.62 and 1 at 2.85 Å). The shortest Nd–Sc distance is 3.25 Å, Nd–Nd 3.89 Å and Sc–Sc 3.99 Å.", "Formation energy: −3.880 eV per atom, from double hcp Nd (space group P6_3/mmc), hcp Sc (space group P6_3/mmc, ferromagnetic in the lowest state that our search found in r²SCAN0, unlike the real metal) and O₂ molecules.", "Magnetism: no moments. Nd's 4f moment is left out, since its 4f electrons are held in the core.", "r²SCAN had relaxed the crystal to 12.98 Å³ per atom.", "Band gap (r²SCAN0): 7.33 eV, direct, at Γ. On this structure r²SCAN's gap is 4.96 eV, and direct."]}, "run_times": {"this_calculation": ["The learned potential PET-OMat, first guess at the structure, which DFT may not use (20 atoms): 8 s on 4 vCPUs (AMD EPYC).", "Our DFT code, r²SCAN single point, 4 runs (20 atoms): from 5 s (18 k-points) to 39 s (150 k-points) on 4 vCPUs, summing to 83 s.", "Our DFT code, r²SCAN relaxation (20 atoms, 36 k-points, 7 steps): 43 s on 4 vCPUs (AMD EPYC).", "Our DFT code, r²SCAN0 relaxation (20 atoms, 18 k-points, 6 steps): 5.1 min on 16 vCPUs (Intel Xeon).", "Our DFT code, r²SCAN single point with band energies (20 atoms, 36 k-points, bands at 72 k-points): 8 s on 16 vCPUs (AMD EPYC).", "Our DFT code, r²SCAN single point with band energies (20 atoms, 36 k-points, bands at 4 k-points): 12 s on 4 vCPUs (Intel Xeon).", "Our DFT code, r²SCAN0 single point with band energies (20 atoms, 24 k-points, bands at 2 k-points): 2.0 min on 16 vCPUs (Intel Xeon).", "Together these used 2.1 vCPU-hours."]}}